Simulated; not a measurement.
{"formula": "RuSi", "space_group": "Pm-3m", "property": "electron–phonon coupling and superconductivity", "method": {"name": "Harmonic phonons and their coupling to the electrons by linear response in r²SCAN, without spin–orbit coupling, and then the isotropic Eliashberg equations, with an assumed μ* of 0.13, the conventional value (arXiv:cond-mat/9604124), which we take at the phonons' root mean square energy", "program": "dft", "known_error": "In our tests on 39 superconductors it gave 0.3 to 5.5 times the measured transition temperature, and typically 1.3 times, on 20 its λ was typically 1.5 times the value inferred from experiment, and a few metals that hardly superconduct, or don't, got transitions of up to 12 K."}, "notes": ["The mesh of phonons stands for a supercell 12 Å wide. The electrons' smearing of 0.4 eV, with which the phonons were calculated, can hide a weak charge-density wave.", "A transition temperature of zero means that none was found down to 0.1 K.", "The remaining notes are on the crystal's structure and ground state.", "A real form can lie above another if it is made at high pressure or temperature. DFT can also misrank two forms, as r²SCAN puts rutile above anatase, and hcp Co above bcc."], "values": {"electron_phonon_coupling_lambda": 0.15, "lambda_by_the_element_that_moves": {"Ru": 0.11, "Si": 0.04}, "three_lowest_branches_share_of_lambda_percent": 74, "most_strongly_coupled_share_of_the_zone_that_gives_half_of_lambda_percent": 14, "superconducting_temperature_K": 0.0, "superconducting_temperature_at_other_mu_star_K": {"0.10": 0, "0.16": 0}, "superconducting_temperature_anisotropic_K": 0.0, "sommerfeld_coefficient_with_phonon_enhancement_mJ_per_K2_per_mol_of_formula_units": 0.61, "states_of_both_spins_at_fermi_level_per_eV_per_atom": 0.11, "plasma_energy_eV": 5.7, "root_mean_square_fermi_speed_1e6_m_per_s": 1.18, "coupling_weighted_logarithmic_mean_phonon_energy_meV": 19, "coupling_weighted_root_mean_square_phonon_energy_meV": 26, "lambda_times_mean_square_phonon_energy_meV2": 100, "phonon_energy_below_which_half_of_lambda_lies_meV": 17, "highest_phonon_energy_meV": 60}, "structure": {"cell": {"a": 2.913}, "sites": [["Ru", "1a", 0, 0, 0], ["Si", "1b", 0.5, 0.5, 0.5]], "relaxed_in": "r²SCAN", "starting_structure": "a calculated one from the Materials Project"}, "ground_state": {"method": "r²SCAN", "program": "dft", "energy_above_hull_meV_per_atom": 10, "magnetic_order": "none"}, "notes_on_the_results": {"notes": ["With an eighth of the points on the mesh for the Fermi surface, λ comes out 2% lower. The density of states on the mesh for the Fermi surface is 4% above the converged one, so λ is probably about as much too high. The phonons' own mesh wasn't refined. The phonons were calculated directly at only some of the wavevectors that would double the primitive cell, so an instability there could be missed. They are only interpolated at q = (0.5, 0, 0) and q = (0.5, 0.5, 0) in the reciprocal axes of the cell that is given.", "The remaining notes are on the crystal's structure and ground state.", "The crystal lies 10 meV per atom above another structure of this formula, one from the Materials Project in space group P2_13."]}, "run_times": {"this_property": ["r²SCAN single point (2 atoms, 500 k-points): 3 s on 4 vCPUs (AMD EPYC).", "r²SCAN relaxation, 2 runs (2 atoms): 5 s (3,456 k-points, 4 steps) and 5 s (8,788 k-points, 2 steps) on 4 vCPUs (AMD EPYC).", "r²SCAN DFPT electron–phonon coupling with its ground state, Boltzmann resistivity and Eliashberg equations (2 atoms, 1,458 k-points, 54-point q-mesh, 27,648-point fine k- and q-mesh): 97 s on 16 vCPUs (AMD EPYC).", "Together these used 27 vCPU-minutes."]}}